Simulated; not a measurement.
{"formula": "AlSCl", "space_group": "C2/m", "property": "electric field gradients and quadrupole couplings", "method": {"name": "r²SCAN+rVV10", "program": "dft", "known_error": "In our tests on 74 crystals, 83 quadrupole couplings of various elements lay typically 10% from the measured ones, and within 25% four times in five, though small ones can be far off."}, "notes": ["The gradients are for atoms at rest. Vzz is the tensor's principal value of largest size. A coupling is the size of eQVzz/h, for the isotope's tabulated quadrupole moment Q (Stone, IAEA, INDC(NDS)-0833, 2021).", "The remaining notes are on the crystal's structure and ground state.", "The gap in r²SCAN+rVV10 is typically 20 to 30% too narrow, by our tests."], "caution": "Some of these results are doubtful; see the notes after them.", "structure": {"cell": {"a": 13.65, "b": 3.652, "c": 6.458, "beta": 118.11}, "sites": [["Al", "4i", 0.173, 0, 0.0444], ["S", "4i", 0.3645, 0, 0.1934], ["Cl", "4i", 0.1165, 0, 0.2957]], "relaxed_in": "r²SCAN+rVV10", "starting_structure": "a calculated one from the Open Quantum Materials Database"}, "values": {"sites": {"Al": {"Vzz_1e21_V_per_m2": -1.76, "asymmetry": 0.83, "isotope": "27Al", "quadrupole_coupling_size_MHz": 6.25, "highest_NQR_line_MHz": 1.7}, "S": {"Vzz_1e21_V_per_m2": -3.46, "asymmetry": 0.91, "isotope": "33S", "quadrupole_coupling_size_MHz": 5.8, "highest_NQR_line_MHz": 3.28}, "Cl": {"Vzz_1e21_V_per_m2": 13.0, "asymmetry": 0.14, "Vzz_axis": "towards a neighbouring Al", "isotope": "35Cl", "quadrupole_coupling_size_MHz": 25.7, "highest_NQR_line_MHz": 12.9}}}, "ground_state": {"method": "r²SCAN+rVV10", "program": "dft", "energy_above_hull_meV_per_atom": 20, "magnetic_order": "none"}, "notes_on_the_results": {"notes": ["By Löwdin's projections, Cl's p orbital along the axis of Vzz holds 1.67 electrons, and the two across it 1.89 each on average. These counts move charge from anions to cations, so they compare only between sites with like neighbours, and to about 0.03 electron. In our tests such counts followed large changes of a gradient, but not always those of about 10%.", "Where the asymmetry is near 1, Vzz's sign and axis say little."]}, "run_times": {"this_property": ["r²SCAN+rVV10 single point with electric field gradients (6 atoms, 288 k-points): 15 s on 4 vCPUs (Intel Xeon).", "r²SCAN+rVV10 single point (6 atoms, 288 k-points): 19 s on 4 vCPUs (Intel Xeon).", "Together these used 2.3 vCPU-minutes."]}}